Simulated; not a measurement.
{"formula": "FePa6Cl15", "space_group": "I4/mmm", "property": "altermagnetism and spin splitting", "method": {"name": "r²SCAN+U+rVV10 (U = 2.5 eV on Fe)", "program": "dft", "known_error": "Its classing of a given order agreed with a second analysis for all 137 antiferromagnets in our tests, so it is as sure as the calculated order and structure."}, "notes": ["The values leave out spin–orbit coupling.", "The remaining notes are on the crystal's structure and ground state.", "Few compounds of Pa have been made, so a missing competing phase is likelier than usual.", "A partly filled 5f shell has several states in r²SCAN, and a calculation can end in one that is up to 0.1 eV per atom above the lowest, with another gap and another ranking of the magnetic orders. An order of the 5f electrons can distort a crystal far more here than it really does: in our tests it strained a cubic one by 3.5%.", "The moments on protactinium are the spins alone, without the orbital moment, which opposes the spin and is usually as large or larger. The real moments on protactinium, and their order, may be quite different, or they may vanish.", "r²SCAN puts the filled 5f levels of protactinium too high and the empty ones too low, so the real gap may be much wider than r²SCAN's, as it was by 1.5 to 2 eV in our tests of three dioxides.", "With spin–orbit coupling a gap in r²SCAN+U+rVV10 is usually too narrow, so it needn't be nearer the real one than the gap without.", "r²SCAN+U+rVV10 can choose the wrong magnetic order, or give one to a crystal that really has none."], "caution": "The crystal's structure or ground state is in some doubt; see the notes after the results.", "values": {"is_altermagnet": false, "largest_spin_moment_within_a_sphere_μB": 1.65}, "structure": {"cell": {"a": 11.111, "c": 10.519}, "sites": [["Fe", "2a", 0, 0, 0], ["Pa", "4e", 0, 0, 0.237], ["Pa", "8i", 0.2502, 0, 0], ["Cl", "2b", 0, 0, 0.5], ["Cl", "4c", 0, 0.5, 0], ["Cl", "8h", 0.2476, 0.2476, 0], ["Cl", "16n", 0, 0.2487, 0.2583]], "relaxed_in": "r²SCAN+U+rVV10 (U = 2.5 eV on Fe)", "starting_structure": "a calculated one from the Alexandria database"}, "ground_state": {"method": "r²SCAN+U+rVV10", "program": "dft", "energy_above_hull_meV_per_atom": 131, "magnetic_order": "antiferromagnetic"}, "notes_on_the_results": {"notes": ["In the calculated order, spins are opposed in all of the Fe–Pa1 pairs at 2.49 Å and in all of the Fe–Pa2 pairs at 2.78 Å. An element's sites are numbered as they come in the structure. The real crystal's pattern can be another.", "It isn't an altermagnet, since a translation takes one spin's atoms to the other's, which makes the two spins' bands the same at every k-point. None of the orders that were searched is one.", "The remaining notes are on the crystal's structure and ground state.", "The crystal's relaxation began in space group Im-3m with 22 atoms in the primitive cell, and didn't keep that symmetry.", "The lowest calculated mixture of competing phases rests on the fitted energy of Fe, with which that metal's compounds are usually off by 0.1 eV for each of its atoms, and seldom by over 0.3. Alloys and other metal-rich compounds of Fe are left out in r²SCAN+U+rVV10, and one of them might lower the mixture.", "The ground state's band edges weren't searched for again with spin–orbit coupling, so its gap with that may be too wide."]}}